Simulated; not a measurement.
{"series": "Reduction of Ru(III) with only water's ligands, at a net charge of q, to Ru(II), with no proton", "what_changes": "the net charge q, by protons", "about": "These values are gathered from the members' own records, and the series may have further members that aren't given here. A pair of members is compared in the methods that have both. The methods disagree on it if two put it in opposite orders, each by more than any stated margin, and it's otherwise too close to tell if one is within that margin. Signs are counted likewise. A percentage is null where the mean size is within the margin. Agreement between methods doesn't show that they're right.", "quantities": [{"quantity": "standard potential against the hydrogen electrode, in V, with 12 outer waters", "methods_and_checks": ["Single points in def2-TZVPD and SMD water, with any CCSD(T) in a local approximation (DLPNO) and near its basis limit, on B3LYP-D4's structures and vibrations of the lowest forms that a learned potential proposed, at 25 °C. Any CCSD(T) has ωB97M-V's outer waters. All methods share their arrangements, which scatter by about 6 kJ/mol a solute, so small differences between members may be chance. Against 76 potentials that were measured, or follow from measured constants, ωB97M-V's values with 12 outer waters were 0.20 V off on average (34% of their mean size), with a mean error of +0.12. The other methods' average misses were: PBE0-D3(BJ) 0.19, r²SCAN-D4 0.31, CCSD(T) 0.08 (on 12). Between like-charged cases that differ only in the ion or the ligand, the 104 changes were off by 35% of their measured mean size, and 96% of the 83 of 0.2 V or more had the right sign. Within one oxidation state, the 46 changes were off by 14% of their measured mean size, and 100% of the 35 of 0.2 V or more had the right sign. The check of ωB97M-V, whose marks were 0.3 V, 50% and 85%, was passed."], "members": [{"member": "q = +3", "note": "[Ru(H₂O)₆]³⁺ + e⁻ ⇌ [Ru(H₂O)₆]²⁺. Its record lists a doubt.", "ωB97M-V": 0.31, "PBE0-D3(BJ)": 0.12, "r²SCAN-D4": -0.23}, {"member": "q = +2", "note": "[Ru(OH)(H₂O)₅]²⁺ + e⁻ ⇌ [Ru(OH)(H₂O)₅]⁺.", "ωB97M-V": -0.21, "PBE0-D3(BJ)": -0.35, "r²SCAN-D4": -0.68}, {"member": "q = +1", "note": "[Ru(OH)₂(H₂O)₄]⁺ + e⁻ ⇌ [Ru(OH)₂(H₂O)₄].", "ωB97M-V": -0.59, "PBE0-D3(BJ)": -0.7, "r²SCAN-D4": -1.04}], "agreement": {"margin": 0.05, "all methods": {"on_each_member's_sign": {"agree": 2, "disagree": 1}, "on_each_pair's_order": {"agree": 3, "disagree": 0}}, "PBE0-D3(BJ) against ωB97M-V": {"on_each_member's_sign": {"agree": 3, "disagree": 0}, "on_each_pair's_order": {"agree": 3, "disagree": 0}, "mean_difference": -0.147, "mean_absolute_difference_as_percent_of_the_mean_size": 39.6, "mean_absolute_difference_in_changes_between_members_as_percent_of_their_mean_size": 8.9}, "r²SCAN-D4 against ωB97M-V": {"on_each_member's_sign": {"agree": 2, "disagree": 1}, "on_each_pair's_order": {"agree": 3, "disagree": 0}, "mean_difference": -0.487, "mean_absolute_difference_as_percent_of_the_mean_size": 131.5, "mean_absolute_difference_in_changes_between_members_as_percent_of_their_mean_size": 10.0}}}, {"quantity": "standard potential against the hydrogen electrode, in V, with no outer waters", "methods_and_checks": ["Single points in def2-TZVPD and SMD water, with any CCSD(T) in a local approximation (DLPNO) and near its basis limit, on B3LYP-D4's structures and vibrations of the lowest forms that a learned potential proposed, at 25 °C. Each species' form was chosen by ωB97M-V, allowing for outer waters, and so needn't be its lowest without them, or in another method. Against 76 potentials that were measured, or follow from measured constants, ωB97M-V's values with no outer waters were 0.47 V off on average (83% of their mean size), with a mean error of +0.43. The other methods' average misses were: PBE0-D3(BJ) 0.36, r²SCAN-D4 0.27, LC-ωPBE-D3(BJ) 0.44, CCSD(T) 0.29 (on 12). Between like-charged cases that differ only in the ion or the ligand, the 104 changes were off by 29% of their measured mean size, and 99% of the 83 of 0.2 V or more had the right sign. Within one oxidation state, the 46 changes were off by 18% of their measured mean size, and 100% of the 35 of 0.2 V or more had the right sign. The check of ωB97M-V, whose marks were 0.3 V, 50% and 85%, was missed."], "members": [{"member": "q = +3", "note": "[Ru(H₂O)₆]³⁺ + e⁻ ⇌ [Ru(H₂O)₆]²⁺. Its record lists a doubt.", "ωB97M-V": 1.13, "PBE0-D3(BJ)": 0.78, "r²SCAN-D4": 0.49, "LC-ωPBE-D3(BJ)": 0.8}, {"member": "q = +2", "note": "[Ru(OH)(H₂O)₅]²⁺ + e⁻ ⇌ [Ru(OH)(H₂O)₅]⁺.", "ωB97M-V": 0.2, "PBE0-D3(BJ)": -0.18, "r²SCAN-D4": -0.47, "LC-ωPBE-D3(BJ)": -0.12}, {"member": "q = +1", "note": "[Ru(OH)₂(H₂O)₄]⁺ + e⁻ ⇌ [Ru(OH)₂(H₂O)₄].", "ωB97M-V": -0.65, "PBE0-D3(BJ)": -1.0, "r²SCAN-D4": -1.25, "LC-ωPBE-D3(BJ)": -0.98}], "agreement": {"margin": 0.05, "all methods": {"on_each_member's_sign": {"agree": 2, "disagree": 1}, "on_each_pair's_order": {"agree": 3, "disagree": 0}}, "PBE0-D3(BJ) against ωB97M-V": {"on_each_member's_sign": {"agree": 2, "disagree": 1}, "on_each_pair's_order": {"agree": 3, "disagree": 0}, "mean_difference": -0.36, "mean_absolute_difference_as_percent_of_the_mean_size": 54.5, "mean_absolute_difference_in_changes_between_members_as_percent_of_their_mean_size": 1.7}, "r²SCAN-D4 against ωB97M-V": {"on_each_member's_sign": {"agree": 2, "disagree": 1}, "on_each_pair's_order": {"agree": 3, "disagree": 0}, "mean_difference": -0.637, "mean_absolute_difference_as_percent_of_the_mean_size": 96.5, "mean_absolute_difference_in_changes_between_members_as_percent_of_their_mean_size": 3.9}, "LC-ωPBE-D3(BJ) against ωB97M-V": {"on_each_member's_sign": {"agree": 2, "disagree": 1}, "on_each_pair's_order": {"agree": 3, "disagree": 0}, "mean_difference": -0.327, "mean_absolute_difference_as_percent_of_the_mean_size": 49.5, "mean_absolute_difference_in_changes_between_members_as_percent_of_their_mean_size": 0.6}}}]}